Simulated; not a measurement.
{"formula": "SrIr2Ga5", "space_group": "Immm", "property": "electric field gradients and quadrupole couplings", "method": {"name": "r²SCAN", "program": "dft", "known_error": "These runs use's own PAW data, which differ from the ground state's."}, "notes": ["The gradients are for atoms at rest. Vzz is the tensor's principal value of largest size. A coupling is the size of eQVzz/h, for the isotope's tabulated quadrupole moment Q (Stone, IAEA, INDC(NDS)-0833, 2021). A site's number counts its element's sites in the structure's order.", "Spin–orbit coupling is left out, which can move the gradients at and beside Ir. In our tests it moved some heavy elements' by next to nothing, and Bi's in Bi₂Se₃ by over half."], "caution": "Some of these results are doubtful; see the notes after them.", "structure": {"cell": {"a": 4.05, "b": 7.193, "c": 10.329}, "sites": [["Sr", "2a", 0, 0, 0], ["Ir", "4j", 0.5, 0, 0.27], ["Ga", "2d", 0.5, 0, 0.5], ["Ga", "8l", 0, 0.1979, 0.3462]], "relaxed_in": "r²SCAN", "starting_structure": "a calculated one from the Alexandria database"}, "values": {"sites": {"Sr": {"Vzz_1e21_V_per_m2": 6.59, "asymmetry": 0.12, "isotope": "87Sr", "quadrupole_coupling_size_MHz": 48.6, "highest_NQR_line_MHz": 8.08}, "Ir": {"Vzz_1e21_V_per_m2": -10.4, "asymmetry": 0.69, "Vzz_axis": "along c (towards a neighbouring Ga)", "isotope": "191Ir", "quadrupole_coupling_size_MHz": 206, "highest_NQR_line_MHz": 111}, "Ga1": {"Vzz_1e21_V_per_m2": -20.4, "asymmetry": 0.15, "isotope": "69Ga", "quadrupole_coupling_size_MHz": 84.3, "highest_NQR_line_MHz": 42.3}, "Ga2": {"Vzz_1e21_V_per_m2": 6.08, "asymmetry": 0.83, "isotope": "69Ga", "quadrupole_coupling_size_MHz": 25.1, "highest_NQR_line_MHz": 13.9}}}, "ground_state": {"method": "r²SCAN", "program": "dft", "energy_above_hull_meV_per_atom": 31, "magnetic_order": "none"}, "notes_on_the_results": {"notes": ["By Löwdin's projections in the DFT code, Ir's d orbitals hold 8.15 electrons, and dxy + dx²−y² − (dxz + dyz)/2 − dz² is +0.05, with z along the axis of Vzz. These counts move charge from anions to cations, so they compare only between sites with like neighbours, and to about 0.03 electron. A positive imbalance makes Vzz more positive, but uneven p orbitals, which aren't counted, often outweigh it.", "The gradient at Ir is less sure than the known error says.", "At Sr, Ga1 and Ga2, a coarser mesh of k-points may change the gradient by up to a quarter, or by 0.04 × 10²¹ V/m² where it is small.", "Where the asymmetry is near 1, Vzz's sign and axis say little."]}, "run_times": {"this_property": ["r²SCAN single point with electric field gradients (8 atoms, 2,560 k-points): 3.2 min on 4 vCPUs (Intel Xeon).", "r²SCAN single point with electric field gradients on a coarser k-mesh as a check (8 atoms, 1,536 k-points): 52 s on 4 vCPUs (Intel Xeon).", "r²SCAN single point (8 atoms, 576 k-points): 36 s on 4 vCPUs (AMD EPYC).", "Together these used 19 vCPU-minutes."]}}